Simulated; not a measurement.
{"formula": "CaFeO(AsO4)", "space_group": "P2_12_12_1", "property": "effective masses", "method": {"name": "r²SCAN+U without spin–orbit coupling or phonons, as the bare bands' conductivity masses, averaged over each edge's carriers at 300 K", "program": "The DFT code and BoltzTraP2 26.3.1"}, "notes": ["A carrier's mass is the harmonic mean over directions.", "The distance to the next band is the least at one k-point, among the states within 0.1 eV of the edge.", "The moments are held in their order, which a real crystal may have lost at 300 K. Another order, even of nearly the same energy, can halve or double a heavy mass.", "Values are capped at 50 mₑ. A heavier mass is only rough, and the interpolation's noise can make it far too light.", "These masses can depend strongly on the U, and with the same U two codes differed by a quarter in one of our tests. Real carriers in such a crystal may hop as small polarons, which are left out.", "Coordinates of k are in the reciprocal axes of the conventional cell.", "The remaining notes are on the crystal's structure and ground state.", "In our tests on oxides, the gap in r²SCAN with a U missed measured ones by 0.5 eV on average, and was about as often too wide as too narrow.", "r²SCAN+U can choose the wrong magnetic order, or give one to a crystal that really has none."], "caution": "Some of these results are doubtful; see the notes after them.", "structure": {"cell": {"a": 5.905, "b": 7.614, "c": 8.938}, "sites": [["Ca", "4a", 0.0207, 0.1573, 0.1648], ["Fe", "4a", 0.247, 0.2601, 0.5072], ["As", "4a", 0.0218, 0.6017, 0.6943], ["O", "4a", 0.0097, 0.136, 0.4178], ["O", "4a", 0.0092, 0.9237, 0.9215], ["O", "4a", 0.099, 0.7645, 0.5785], ["O", "4a", 0.231, 0.1332, 0.7194], ["O", "4a", 0.2423, 0.577, 0.8137]], "relaxed_in": "r²SCAN+U (U = 2.5 eV on Fe)", "starting_structure": "a calculated one from the Materials Project"}, "values": {"electron_mass_mₑ": "over 50", "electron_masses_by_direction_mₑ": {"along c": 44, "along a": "over 50", "along b": "over 50"}, "electron_density_of_states_mass_mₑ": 25, "effective_density_of_conduction_states_at_300_K_per_cm3": 3.1e+21, "conduction_bottom_at": "zone-boundary point k = (0.5, 0.5, 0)", "distance_to_the_next_conduction_band_of_its_spin_eV": 0.0, "hole_mass_mₑ": 6.6, "hole_masses_by_direction_mₑ": {"along c": 5.5, "along a": 5.9, "along b": 9.3}, "hole_density_of_states_mass_mₑ": 4.6, "effective_density_of_valence_states_at_300_K_per_cm3": 2.5e+20, "valence_top_at": "zone-boundary point k = (0.5, 0, 0)", "distance_to_the_next_valence_band_of_its_spin_eV": 0.0}, "ground_state": {"method": "r²SCAN+U", "program": "dft", "energy_above_hull_meV_per_atom": 49, "magnetic_order": "antiferromagnetic"}, "notes_on_the_results": {"notes": ["Electrons, whose edge lies at the zone-boundary point k = (0.5, 0.5, 0): 44.1 mₑ along c, 210 along a and 320 along b, with a harmonic mean of 98. Their density-of-states mass, with all bands and valleys, is 24.8 mₑ. At the edge's own wavevector, the next band of its spin lies 0.05 eV higher. Among the states within 0.1 eV of the edge, that vertical distance falls to zero."], "on_the_method": {"known_error": "We have no test on magnets or on bands as narrow as its electrons' and holes', whose masses depend strongly on the functional and the U, and whose real carriers often hop as small polarons."}}, "run_times": {"this_property": ["r²SCAN+U single point with band energies, 4 runs (32 atoms, 120 k-points, spin-polarised): from 93 s (bands at 52 k-points) to 5.2 min (bands at 320 k-points) on 16 vCPUs (AMD EPYC), summing to 15 min.", "BoltzTraP2, band interpolation and Boltzmann transport (32 atoms, 16 bands, 230 irreducible k-points): 8 s on 4 vCPUs (AMD EPYC).", "Together these used 4.0 vCPU-hours."]}}